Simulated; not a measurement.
{"formula": "NbNi4B2", "space_group": "Cmmm", "property": "plasma frequency and Fermi velocity", "method": {"name": "r²SCAN", "program": "The DFT code and BoltzTraP2 26.3.1", "known_error": "In our tests on 28 metals, its plasma frequencies missed the measured ones by 13% in the median and were mostly too high, most of all in the magnets Fe and FeSn, at 1.7 and 2.6 times the measured."}, "notes": ["BoltzTraP2 interpolated the bands from 3360 irreducible k-points. The sums over the Fermi surface are at 300 K, without spin–orbit coupling. The plasma frequency is Drude's, unscreened. All electrons are taken to have one mean free path λ, which isn't calculated. Correlations that make electrons heavier are left out.", "These are the figures of the magnetic order that is given, and can change much with that order."], "caution": "The crystal's structure or ground state is in some doubt; see the notes after the results.", "values": {"plasma_frequency_eV": 4.95, "rms_fermi_velocity_1e5_m_per_s": 3.5, "resistivity_times_mean_free_path_1e-16_ohm_m2": 7.85, "lowest_plasma_frequency_eV": 4.8, "highest_plasma_frequency_eV": 5.12, "resistivity_times_mean_free_path_along_best_axis_1e-16_ohm_m2": 7.51, "resistivity_times_mean_free_path_along_worst_axis_1e-16_ohm_m2": 8.49, "spin_polarisation_of_current_percent": 1}, "structure": {"cell": {"a": 3.362, "b": 12.216, "c": 3.358}, "sites": [["Nb", "2a", 0, 0, 0], ["Ni", "4i", 0, 0.3261, 0], ["Ni", "4j", 0, 0.1737, 0.5], ["B", "4j", 0, 0.4281, 0.5]], "relaxed_in": "r²SCAN", "starting_structure": "a calculated one from the Alexandria database"}, "ground_state": {"method": "r²SCAN", "program": "dft", "energy_above_hull_meV_per_atom": 59, "magnetic_order": "ferromagnetic", "kind_of_order_is_decided_in_this_method": false}, "notes_on_the_results": {"notes": ["The plasma frequency is 5.12 eV along c, 4.93 along a and 4.80 along b, with a root mean square of 4.95.", "The resistivity times λ is 7.51 × 10⁻¹⁶ Ω m² along c, 7.62 along a and 8.49 along b, with a harmonic mean of 7.85.", "The mean plasma frequency is 3.52 eV for the majority spin and 3.48 eV for the minority spin, which add in squares. In these sums the two spins have 0.29 and 0.47 states per eV and atom, with root-mean-square velocities of 4.03 and 3.13 × 10⁵ m/s. With one relaxation time, the current's spin polarisation is 1%, in favour of the majority spin.", "The remaining notes are on the crystal's structure and ground state.", "The magnetic order is undecided, since the lowest states are too close to rank with confidence. DFT often gives a metal weak moments that the real one lacks, so this one's may not be real."]}, "run_times": {"this_property": ["r²SCAN single point with band energies, 12 runs (7 atoms, 1,280 k-points, spin-polarised): from 13 s to 24 s (both of those: bands at 672 k-points) on 16 vCPUs (AMD EPYC), summing to 3.6 min.", "BoltzTraP2, band interpolation and Boltzmann transport, 3 runs (7 atoms, 12 bands): from 7 s (190 irreducible k-points) to 15 s (1,193 irreducible k-points) on 4 vCPUs (Intel Xeon), summing to 30 s.", "BoltzTraP2, band interpolation and Boltzmann transport (7 atoms, 12 bands, 3,360 irreducible k-points): 40 s on 32 vCPUs (Intel Xeon).", "Together these used 80 vCPU-minutes."]}}